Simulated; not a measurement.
{"formula": "La3Ga2Sn2", "space_group": "Immm", "property": "relaxed structure and formation energy", "method": {"name": "r²SCAN", "program": "dft", "known_error": "On alloys and other crystals with few anions or none in our tests, it missed measured formation enthalpies by 0.05 eV per atom and volumes by 1.5% on average. Its competing phases and elements may have used any of our builds. Put on one zero, their energies agreed within 0.13 meV per atom in nine of ten, but about one magnetic run in fifty ended in another state."}, "notes": ["A learned potential took the relaxation's first steps, and DFT finished it. No distortion of lower symmetry was looked for, except any that an order of spins or orbitals brings, so the crystal may be unstable against one.", "The values with spin–orbit coupling rest on a further run, with no atom moved and the spins started along c. All the others leave it out.", "The hull is built from a list of measured and predicted phases of these elements, in the same method. Most of those were relaxed by a learned potential and then loosely by DFT, which in a few left the potential's cell as it was.", "The states at the Fermi level are averaged over about 0.1 eV.", "A label such as La1 counts that element's sites, in the structure's order.", "The formation energy is relative to double hcp La, α-Ga and grey Sn.", "Our list of phases has no other structure of this formula, so none was compared.", "r²SCAN puts grey tin, the reference for Sn, about 0.1 eV per atom too far below white tin, the metal (against the real difference in Mehl et al., arXiv:2010.07168). So a metal's formation energy can be about 0.1 eV too high for each Sn atom, as our fit to measured intermetallics also finds, with a wide scatter. That changes its energy above the hull only where elemental Sn is a competing phase.", "r²SCAN can give a metal moments that are too large, or that the real one lacks, and can choose the wrong order."], "caution": "Some of these results are doubtful; see the notes after them.", "structure": {"cell": {"a": 4.397, "b": 4.645, "c": 19.628}, "sites": [["La", "2a", 0, 0, 0], ["La", "4j", 0.5, 0, 0.184], ["Ga", "4i", 0, 0, 0.4381], ["Sn", "4j", 0.5, 0, 0.3585]], "relaxed_in": "r²SCAN", "before_relaxation": {"source": "a calculated one from the Alexandria database", "space_group": "Immm", "cell": {"a": 4.42, "b": 4.633, "c": 19.662}, "sites": [["La", "2a", 0, 0, 0], ["La", "4j", 0.5, 0, 0.1827], ["Ga", "4i", 0, 0, 0.4376], ["Sn", "4j", 0.5, 0, 0.3563]]}}, "values": {"formation_energy_eV_per_atom": -0.852, "energy_above_hull_meV_per_atom": 25, "cohesive_energy_eV_per_atom": 4.28, "band_gap_eV": 0.0, "states_at_fermi_level_per_eV_per_atom": 0.48, "unenhanced_sommerfeld_coefficient_mJ_per_K2_per_mol_of_atoms": 1.13, "density_g_per_cm3": 6.57, "volume_Å3_per_atom": 28.63, "magnetic_order": "antiferromagnetic", "kind_of_order_is_decided_in_this_method": false, "net_moment_μB_per_formula_unit": 0.0, "formation_energy_with_spin_orbit_eV_per_atom": -0.855, "band_gap_with_spin_orbit_eV": 0.0, "states_at_fermi_level_with_spin_orbit_per_eV_per_atom": 0.48, "dimensions_of_bonding": 3, "is_polar": false, "nearest_neighbours_Å": {"Ga–Ga": 2.43, "Ga–Sn": 2.7, "La–Sn": 3.31, "La–Ga": 3.34}, "neighbours": {"La1": "8 Ga at 3.42 Å and 4 Sn at 3.62 Å", "La2": "5 Sn (4 at 3.31 and 1 at 3.43 Å), 2 Ga at 3.34 Å and 6 La (4 at 4.12 and 2 at 4.23 Å)", "Ga": "1 Ga at 2.43 Å, 2 Sn at 2.70 Å and 6 La (2 at 3.34 and 4 at 3.42 Å)", "Sn": "2 Ga at 2.70 Å (109° apart) and 7 La (4 at 3.31, 1 at 3.43 and 2 at 3.62 Å)"}, "lowest_mixture_of_other_formulas": [{"formula": "LaSn", "space_group": "Cmcm", "share_of_atoms": 0.571, "formation_energy_eV_per_atom": -0.919, "structure_is_from": "the Materials Project"}, {"formula": "LaGa2", "space_group": "P6/mmm", "share_of_atoms": 0.429, "formation_energy_eV_per_atom": -0.819, "structure_is_from": "the Materials Project"}], "energy_above_that_mixture_meV_per_atom": 25}, "notes_on_the_results": {"notes": ["The magnetic order is undecided, since the lowest states are too close to rank with confidence."]}, "run_times": {"relaxation_and_ground_state": ["The learned potential PET-MAD, first guess at the structure, which DFT may not use (7 atoms): 13 s on 4 vCPUs (AMD EPYC).", "r²SCAN single point, 7 runs (7 atoms): from 12 s (243 k-points, light settings) to 55 s (243 k-points, spin-polarised, light settings) on 4 vCPUs (AMD EPYC), summing to 3.5 min.", "r²SCAN single point, 12 runs (spin-polarised): from 12 s (7 atoms, 480 k-points, light settings) to 44 s (28 atoms, 120 k-points, light settings) on 16 vCPUs (AMD EPYC), summing to 3.9 min.", "r²SCAN relaxation (7 atoms, 200 k-points, spin-polarised, 6 steps): 21 s on 16 vCPUs (AMD EPYC).", "r²SCAN single point with band energies (14 atoms, 240 k-points, bands at 142 k-points, spin-polarised): 62 s on 16 vCPUs (AMD EPYC).", "r²SCAN single point with density of states (14 atoms, 50 k-points, 400-point k-mesh for the density of states, spin-polarised): 23 s on 16 vCPUs (AMD EPYC).", "r²SCAN+SOC single point with density of states (14 atoms, 50 k-points, 400-point k-mesh for the density of states): 1.8 min on 16 vCPUs (AMD EPYC).", "Together these used 2.2 vCPU-hours."]}}